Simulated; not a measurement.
{"formula": "Ti2VCo", "space_group": "Fm-3m", "property": "optical response and colour of a metal", "method": {"name": "r²SCAN", "program": "dft", "known_error": "In our tests on 21 metals, its reflectance near 633 nm missed the measured one by 4 percentage points in the median, but by 19 to 28 in copper, TiN and AuAl₂, and in an earlier test by 38 in VN."}, "notes": ["The spectrum is that of independent particles, without local fields or spin–orbit coupling. The free electrons' damping isn't calculated, but taken as 0.1 eV. The transitions between bands are smeared by 0.1 eV, and their lifetimes, which would smooth peaks and dips, are left out.", "A reflectance is a flat surface's at normal incidence, and the colour is that of its mirror reflection in daylight. They and ε are means over polarisations. The film is free-standing and has that mean ε, and the sunlight is AM1.5G. The sphere is far smaller than the wavelength, and a value for a range is a mean over photon energy.", "These are the figures of the magnetic order that is given, and can change much with that order. The plasma energy and colour can be far off if the moments are false.", "The lowest plasmon is taken as the first energy at which ε₁ rises through zero with an ε₂ under 2, or under 5 if that zero is sharp. The strongest peak of energy loss can lie far higher. Over 8 eV ε₁ often grazes zero, so the plasmon can be many eV wide, and another zero could have counted. Its energy hasn't been tested against measurement.", "The remaining notes are on the crystal's structure and ground state.", "r²SCAN puts the magnetic metals Cr, Fe and Co too low in energy beside many of their compounds, so one that has been made can seem unstable, most of all where that element is among its competing phases.", "r²SCAN can give a metal moments that are too large, or that the real one lacks, and can choose the wrong order."], "caution": "The crystal's structure or ground state is in some doubt; see the notes after the results.", "values": {"unscreened_plasma_energy_of_free_electrons_eV": 3.51, "lowest_plasmon_eV": 9.38, "interband_onset_eV": null, "reflectance_percent": {"450 nm": 56, "550 nm": 54, "633 nm": 53, "650 nm": 52}, "permittivity_at_633_nm": {"ε1": 14, "ε2": 26}, "interband_ε2": {"0.5 eV": 40, "0.75 eV": 19, "1 eV": 19, "1.25 eV": 22, "1.5 eV": 20, "2 eV": 26, "3 eV": 26, "5 eV": 8.4}, "colour_CIELAB": {"L*": 79, "a*": -1, "b*": -2, "C*": 2}, "sunlight_absorbed_by_an_opaque_piece_percent": 46, "daylight_through_a_10_nm_film_percent": 15, "absorption_of_a_small_sphere_in_water_um2_per_um3": {"400 to 700 nm": 8.3, "700 to 1350 nm": 4.1}, "mean_interband_ε2_from_800_to_2500_nm": 22}, "structure": {"cell": {"a": 6.123}, "sites": [["Ti", "8c", 0.25, 0.25, 0.25], ["V", "4a", 0, 0, 0], ["Co", "4b", 0.5, 0.5, 0.5]], "relaxed_in": "r²SCAN", "starting_structure": "a calculated one from the Alexandria database"}, "ground_state": {"method": "r²SCAN", "program": "dft", "energy_above_hull_meV_per_atom": 54, "magnetic_order": "ferrimagnetic", "kind_of_order_is_decided_in_this_method": false}, "notes_on_the_results": {"notes": ["The mean ε₁ first rises through zero at 0.83 eV, but with an ε₂ of 19 that is too damped to count as a plasmon. The lowest zero that is sharp, or has little loss, is the plasmon at 9.38 eV.", "Up to 8 eV, the mean ε₂ of the transitions between bands has local peaks of 30 at 2.4 eV and 3.7 at 7.5 eV. It is already over 1 at 0.3 eV, the lowest energy that is looked at, so no onset is given. A clear window, in which it stays under 1 just above the plasmon, is looked for only where the plasmon lies under 5 eV.", "Between 0.5 and 5 eV, a small sphere of it in water absorbs with its most prominent peak at 0.84 eV, where its cross-section for each volume is 4.6 μm² per μm³ and ε is 1.3 + 19i. By 5 eV that cross-section has risen further, to 46. The sphere's plasmon needs ε₁ near −3.5 and a small ε₂.", "The remaining notes are on the crystal's structure and ground state.", "Another structure of this formula, one from Alexandria in space group P4/mmm, lies 47 meV per atom below the crystal.", "The magnetic order is undecided, since the lowest states are too close to rank with confidence."]}, "run_times": {"this_property": ["r²SCAN single point with independent-particle optics (4 atoms, 15×15×15 k-mesh, 67 bands, k·p interpolation between the k-points, spin-polarised): 33 s on 4 vCPUs (AMD EPYC)."]}}